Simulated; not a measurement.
{"formula": "KIO4", "space_group": "I4_1/a", "property": "relaxed structure and ground state", "method": {"name": "r²SCAN+D4", "program": "dft", "in_general": "The crystal is relaxed with density functional theory in a plane-wave PAW code, using r²SCAN+D4, with spin. That is r²SCAN, a meta-GGA functional, with the D4 correction for dispersion forces. DFT starts from a learned potential's guess (PET-MAD or PET-OMat) where that lies near the starting structure, and from the starting structure too where the guess goes far. A few collinear magnetic orders are tried wherever a moment survives, and the relaxation keeps the starting symmetry unless such an order lowers it. All this is at 0 K, for perfectly ordered crystals, without zero-point energy, spin–orbit coupling or a Hubbard U. D4 adds an attraction between pairs of atoms, whose strength goes by their elements, their numbers of neighbours and their estimated charges, and a term for triples. For many elements the pairs' strength can change abruptly with the number of neighbours, which put steps of up to 40 meV per atom in the energies of their measured crystals as we scaled the cells. Such steps turned up with Be, Na, Mg, K, Ca, Cr, Mn, Fe, Co, Ni, Rb, Sr, Tc, Ru, Pd, In, Sn, Cs, Ba, Eu, Re, Os, Tl and Pb, though seldom with some of them. Smaller ones, of up to about 7 meV per atom, also turned up with some of the other elements, most often Mo and W."}, "notes": ["The dispersion term of r²SCAN+D4 can change abruptly with an atom's number of neighbours. As we scaled measured crystals' cells, this put steps of up to 12 meV per atom in the energies of some with K. We didn't check this crystal or its elements' references for such a step. One could make its cell and energy wrong."], "values": {"volume_Å3_per_atom": 16.82, "density_g_per_cm3": 3.78, "formation_energy_eV_per_atom": -0.788, "band_gap_eV": 3.13, "least_direct_gap_eV": 3.15, "magnetic_order": "none"}, "structure": {"origin_choice": 2, "cell": {"a": 5.708, "c": 12.392}, "sites": [["K", "4a", 0, 0.25, 0.125], ["I", "4b", 0, 0.25, 0.625], ["O", "16f", 0.1351, 0.0303, 0.705]], "relaxed_in": "r²SCAN+D4", "starting_structure": "a calculated one from the Materials Project", "before_relaxation": {"space_group": "I4_1/a", "origin_choice": 2, "cell": {"a": 5.732, "c": 12.448}, "sites": [["K", "4a", 0, 0.25, 0.125], ["I", "4b", 0, 0.25, 0.625], ["O", "16f", 0.1337, 0.0309, 0.7048]]}}, "notes_on_the_results": {"notes": ["Relaxed KIO₄: space group I4_1/a, 12 atoms in the primitive cell, 16.82 Å³ per atom, 3.78 g/cm³", "Neighbours: K has 8 O (4 at 2.76 and 4 at 2.81 Å) [KO₈ triangular dodecahedron]. I has 4 O at 1.77 Å [IO₄ tetrahedron]. O has 1 I at 1.77 Å and 2 K at 2.76 and 2.81 Å.", "Formation energy: −0.788 eV per atom, from bcc K (space group Im-3m), solid I₂ (space group Cmce) and O₂ molecules.", "Magnetism: no moments survive from a start with parallel spins.", "Band gap (r²SCAN+D4): 3.13 eV, indirect, from a point near k = (0.13, 0.15, 0) to Γ. At their nearest, the two edges' k-points lie 0.22 Å⁻¹ apart. The least direct gap is 3.15 eV, at Γ. Here k is in the reciprocal axes of the conventional cell."]}, "run_times": {"this_calculation": ["r²SCAN+D4 single point, 2 runs (12 atoms): 10 s (200 k-points) and 29 s (4×4×4 k-mesh, spin-polarised) on 4 vCPUs (Intel Xeon).", "r²SCAN+D4 relaxation (12 atoms, 4×4×4 k-mesh, 6 steps): 40 s on 4 vCPUs (Intel Xeon).", "r²SCAN+D4 single point with band energies, 2 runs (12 atoms, 4×4×4 k-mesh): 4 s (bands at 13 k-points) and 12 s (bands at 45 k-points) on 4 vCPUs.", "Together these used 6.3 vCPU-minutes."]}}